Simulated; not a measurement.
{"formula": "Cu2SnS3", "space_group": "Cc", "property": "surface energy and work function", "of": {"face": "(1 1 0)", "terminations": ["half a plane of Cu, with S at 0.50 Å, Cu at 0.90 Å and S at 1.43 Å beneath it as cut", "half a plane of Cu, with S at 0.18 Å beneath it as cut"]}, "method": {"name": "r²SCAN on a slab", "program": "dft", "known_error": "In our r²SCAN tests, work functions were 0.2 eV too low on average and up to 0.7 (37 faces of 16 crystals), and five elements' mean surface energies within 21% of measurement; compounds' are untested."}, "notes": ["The surface stress is rough: in our test on one face of a metal, it went from 0.8 to 1.9 N/m with the mesh and the thickness.", "The cut leaves half of one plane on each side, and a face that ends in a whole plane can have very different values.", "The cut breaks 11.5 Cu–S (2.29 to 2.32 Å) bonds per nm², for the two new faces together.", "The slab's two sides differ, so its energy and stress are their means, and any pair of numbers is in the order of the terminations.", "The slab is bare and stoichiometric. A learned potential (PET-OMat) chose its cut and starting positions, from which r²SCAN relaxed it, with its middle held. A reconstruction may have been missed, and no other thickness was tried.", "The values leave out spin–orbit coupling.", "The remaining notes are on the crystal's structure and ground state.", "r²SCAN puts Cu's and Ag's filled d levels too high, so such a compound's gap is typically 0.6 to 1.1 eV too narrow, and can close."], "caution": "Some of these results are doubtful; see the notes after them.", "values": {"mean_surface_energy_J_per_m2": 0.41, "work_function_eV": null, "mean_tensile_surface_stress_averaged_over_directions_N_per_m": -0.2, "outer_atoms_move_out_from_slab_middle_A": [{"Cu": -0.74}, {"Cu": -0.87}]}, "structure": {"cell": {"a": 6.642, "b": 11.503, "c": 6.664, "beta": 109.65}, "sites": [["Cu", "4a", 0, 0.0816, 0], ["Cu", "4a", 0.0091, 0.2478, 0.4991], ["Sn", "4a", 0.0205, 0.4071, 0.0164], ["S", "4a", 0.3707, 0.0904, 0.1166], ["S", "4a", 0.3752, 0.2608, 0.6348], ["S", "4a", 0.4056, 0.4154, 0.135]], "relaxed_in": "r²SCAN", "starting_structure": "a measured one from the Crystallography Open Database", "slab": {"atoms": 48, "thickness_A": 11.0, "surface_cell": {"a": 6.66, "b": 13.28, "gamma": 80.3}}}, "ground_state": {"method": "r²SCAN", "program": "dft", "energy_above_hull_meV_per_atom": 19, "magnetic_order": "none"}, "notes_on_the_results": {"notes": ["The crystal has next to no gap, but the slab has one of 0.39 eV, and its Fermi level is taken at the middle of that. So its levels are unreliable, and aren't given as values.", "Relaxing moves Cu atoms by up to 1.0 Å, so the values are of a face that has rearranged, and may no longer end as it was cut.", "Another cut of this face gives 0.44 J/m², as the mean of its two sides."]}, "run_times": {"this_property": ["The learned potential PET-OMat, first guess at the structure, which DFT may not use (12 atoms): 10 s on 4 vCPUs (AMD EPYC).", "The learned potential PET-OMat, screening and relaxations of candidate slabs, 3 runs (at most 112 atoms): from 60 s (1 face) to 5.7 min (14 faces) on 16 vCPUs (AMD EPYC), summing to 8.0 min.", "r²SCAN relaxation in a fixed cell, 4 runs (cell with vacuum, 5 steps): from 2.9 min (24 atoms, 36 k-points) to 11 min (48 atoms, 18 k-points) on 16 vCPUs, summing to 25 min.", "r²SCAN single point, 8 runs: from 32 s (12 atoms, 891 k-points) to 5.8 min (48 atoms, 45 k-points, cell with vacuum) on 16 vCPUs, summing to 19 min.", "r²SCAN single point with band energies, 2 runs (cell with vacuum): 4.0 min (24 atoms, 81 k-points, bands at 20 k-points) and 17 min (48 atoms, 45 k-points, bands at 17 k-points) on 16 vCPUs (AMD EPYC).", "Together these used 19 vCPU-hours.", "These runs were for 4 cuts of its faces together."]}}